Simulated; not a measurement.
{"formula": "ZrTi2Ir3", "space_group": "P4/mmm", "property": "Bader charges", "method": {"name": "r²SCAN, with Bader's analysis of the density", "program": "our DFT code", "known_error": "In our tests on over 100 crystals, our DFT code's and VASP's mean charges of an element differed by 0.01 e in the median, and by about 0.3 e at most, in perchlorates, where our DFT code's match a calculation with all the electrons."}, "notes": ["A Bader charge is not an oxidation state: in a salt it's usually smaller, and in an alloy it also counts how the atoms share the space.", "Our own script averages the atoms' charges, and gives any maximum of the density on a bond between two like atoms of a non-metal or metalloid to those atoms.", "Electrons between the atoms, as in an electride, count as an atom's unless the density has a maximum there.", "The values leave out spin–orbit coupling."], "structure": {"cell": {"a": 3.002, "c": 10.477}, "sites": [["Zr", "1a", 0, 0, 0], ["Ti", "2g", 0, 0, 0.3404], ["Ir", "1d", 0.5, 0.5, 0.5], ["Ir", "2h", 0.5, 0.5, 0.1958]], "relaxed_in": "r²SCAN", "starting_structure": "a calculated one from the Alexandria database"}, "values": {"mean_charges_e": {"Zr": 1.5, "Ti": 1.58, "Ir": -1.55}, "mean_basin_volumes_Å3": {"Zr": 13.5, "Ti": 8.6, "Ir": 21.3}}, "ground_state": {"method": "r²SCAN", "program": "our DFT code", "energy_above_hull_meV_per_atom": 35, "magnetic_order": "none"}, "run_times": {"this_property": ["Our DFT code, r²SCAN single point with Bader charges (6 atoms, 972 k-points): 20 s on 4 vCPUs (AMD EPYC)."]}}